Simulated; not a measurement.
{"formula": "Sr3MgCu3", "space_group": "Cmcm", "property": "Bader charges", "method": {"name": "r²SCAN, with Bader's analysis of the density", "program": "our DFT code", "known_error": "In our tests on over 100 crystals, our DFT code's and VASP's mean charges of an element differed by 0.01 e in the median, and by about 0.3 e at most, in perchlorates, where our DFT code's match a calculation with all the electrons."}, "notes": ["Sites are numbered by element in the order of the structure's list, and are given only where an element's atoms differ by 0.05 e or more.", "A Bader charge is not an oxidation state: in a salt it's usually smaller, and in an alloy it also counts how the atoms share the space.", "Our own script averages the atoms' charges, and gives any maximum of the density on a bond between two like atoms of a non-metal or metalloid to those atoms.", "Electrons between the atoms, as in an electride, count as an atom's unless the density has a maximum there."], "values": {"mean_charges_e": {"Sr": 1.21, "Mg": 0.64, "Cu": -1.42}, "charges_of_unlike_sites_e": {"Cu1": -1.19, "Cu2": -1.53}, "mean_basin_volumes_Å3": {"Sr": 23.1, "Mg": 19.6, "Cu": 33.4}}, "structure": {"cell": {"a": 4.417, "b": 11.558, "c": 14.812}, "sites": [["Sr", "4c", 0, 0.006, 0.25], ["Sr", "8f", 0, 0.2883, 0.1056], ["Mg", "4a", 0, 0, 0], ["Cu", "4c", 0, 0.6909, 0.25], ["Cu", "8f", 0, 0.4172, 0.6003]], "relaxed_in": "r²SCAN", "starting_structure": "a calculated one from the Alexandria database"}, "ground_state": {"method": "r²SCAN", "program": "our DFT code", "energy_above_hull_meV_per_atom": 66, "magnetic_order": "none"}, "run_times": {"this_property": ["Our DFT code, r²SCAN single point with Bader charges (14 atoms, 288 k-points): 26 s on 16 vCPUs (AMD EPYC)."]}}